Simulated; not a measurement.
{"formula": "KCdSb", "space_group": "P4/nmm", "property": "point defect", "of": {"defect": "In on Cd's site"}, "method": {"name": "HSE06 supercell at one k-point, with the atoms held where r²SCAN+rVV10 left them after a search in PBEsol, and corrected for its size", "program": "VASP 6.6.1, with our DFT code for the band gap and the permittivities, and pydefect 0.10.1 for the correction", "known_error": "Twenty donors' levels were 0.13 eV from measured ones on average, but the eight deeper than 0.1 eV were 0.3 off and the worst 1.2; those tests had no host whose gap r²SCAN closes."}, "notes": ["Charges from +1 to −1 were calculated, in a supercell of 48 atoms whose images lie 12.6 Å apart. There, at one mean-value k-point, away from Γ, VASP relaxed eight defect structures with PBEsol, and then, with r²SCAN+rVV10, the best at each charge that the defect held. A relaxation stops, often at its first step in the second functional, once it is predicted to gain under 4 meV more in the first or 8 meV in the second, and that gain is counted. One that runs out of steps may have up to 50 meV left. The size correction (after Kumagai and Oba) uses a static permittivity of 9.7 to 19.0 by axis, from our DFT code's perturbation theory with r²SCAN. That functional gives this crystal a direct gap of only 0.08 eV, so the permittivity is a rough one, from a coarse k-mesh that avoids the points of high symmetry.", "A shallow level's depth isn't the hybrid's own, since the model takes its mass and permittivity from the study in r²SCAN.", "The remaining notes are on the crystal's structure and ground state.", "A real form can lie above another if it is made at high pressure or temperature. DFT can also misrank two forms, as r²SCAN puts rutile above anatase, and hcp Co above bcc."], "caution": "Some of these results are doubtful; see the notes after them.", "structure": {"origin_choice": 2, "cell": {"a": 4.786, "c": 8.218}, "sites": [["K", "2c", 0.25, 0.25, 0.3431], ["Cd", "2a", 0.75, 0.25, 0], ["Sb", "2c", 0.25, 0.25, 0.7877]], "relaxed_in": "r²SCAN+rVV10", "starting_structure": "a calculated one from the Materials Project"}, "values": {"host_band_gap_eV": 0.37, "stable_charges": [1, 0], "further_charges_may_be_stable": true, "transition_levels": [{"charges": "+1/0", "above_valence_band_eV": 0.36, "below_conduction_band_eV": 0.01, "kind": "shallow donor"}]}, "ground_state": {"method": "r²SCAN+rVV10", "program": "our DFT code", "energy_above_hull_meV_per_atom": 6, "magnetic_order": "none"}, "notes_on_the_results": {"notes": ["VASP then ran HSE06 on two of the defect's structures and on the perfect cell, with the atoms held. Those are the states that were stable in r²SCAN or might become so, and the hybrid hasn't tested any other charge. The valence-band top is the perfect cell's highest level, moved by r²SCAN's step from its k-point to the true top, and the gap of 0.4 eV is HSE06's by our DFT code. Spin–orbit coupling is left out, and may narrow that gap by up to a few tenths of an eV.", "As the Fermi level rises through the gap, the defect's charge goes from +1 to 0. (+1/0) is shallow: no deeper state of its electron was found, and a hydrogen-like model with a calculated band mass of 0.19 free-electron masses binds it by roughly 0.011 eV. No negative state was found to be stable in the gap.", "Counting from the valence-band top, the study from r²SCAN+rVV10's energies, in the same gap, has (+1/0) shallow, about 0.011 eV from the conduction-band bottom by a hydrogen-like model.", "At a charge of +1, it has 4 Sb at 2.91 Å and 4 Cd at 3.47 Å, where Cd had 4 Sb at 2.96 Å and 4 Cd at 3.38 Å.", "At a charge of −1 the extra electrons spread widely from each of the search's usual starting structures that settled in PBEsol, whose conduction band lies too low. So three distorted starting structures were relaxed again at a k-point where that band lies 0.09 eV higher. None gave a settled structure with those electrons localised in the gap. A DX centre isn't ruled out.", "With so narrow a gap in r²SCAN the bands are far from parabolic, so the band mass is rough, and so is a shallow level's depth. Only the nearest neighbours are listed, so longer bonds may be left out.", "In r²SCAN+rVV10 the crystal's bands meet or nearly do, so its step to the valence-band top is rough.", "The remaining notes are on the crystal's structure and ground state.", "The crystal lies 6 meV per atom above another structure of this formula, one built by analogy with a form of NaCdSb, in space group Pnma.", "In r²SCAN+rVV10, a gap as narrow as this crystal's is often half the real one, or less."]}, "run_times": {"this_property": ["Our DFT code, r²SCAN single point, 2 runs (6 atoms): 9 s (75 k-points) and 17 s (486 k-points) on 4 vCPUs.", "Our DFT code, r²SCAN single point with band energies, 4 runs (6 atoms, 256 k-points): from 11 s (bands at 4 k-points) to 20 s (bands at 126 k-points) on 4 vCPUs (AMD EPYC), summing to 58 s.", "Our DFT code, HSE06 single point with band energies, 6 runs (6 atoms, 72 k-points): from 50 s (bands at 3 k-points) to 77 s (bands at 6 k-points) on 16 vCPUs (AMD EPYC), summing to 6.1 min.", "Our DFT code, r²SCAN single point with band energies (6 atoms, 108 k-points, bands at 4 k-points): 6 s on 4 vCPUs (AMD EPYC).", "Our DFT code, r²SCAN DFPT permittivity and Born charges with their ground state (6 atoms, 75 k-points): 4.0 min on 4 vCPUs (AMD EPYC).", "Our DFT code, r²SCAN DFPT Γ-point phonons with their ground state (6 atoms, 75 k-points): 8.1 min on 4 vCPUs (AMD EPYC).", "pydefect, finite-size charge corrections, 9 runs: 2 s each on 4 vCPUs, summing to 18 s.", "Its runs, timed or not, include those on the perfect crystal, and the semilocal search for the defect's structures."]}}